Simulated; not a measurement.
{"property": "migration barrier of a dopant or an impurity", "host": "HfSiO4", "host_structure": "zircon-type", "guest": "Mo", "defect": "interstitial Mo", "charge": 2, "unpaired_electrons": 2, "choice_of_charge": "A rough first look in r²SCAN tried the charges +6, +5, +4, +3 and +2. This one was taken as the lowest of those over part of the gap. It needn't be the stable one at a given Fermi level.", "definition": "The highest point of the lowest path that was found on which the guest can travel without end in at least one direction, counted from the defect's lowest form (a form is a relaxed local minimum), at a fixed charge and spin. As for diffusion in equilibrium, the path needn't pass through that form, though a guest that starts there has to get out of it first. The guest may take a host atom's site while that atom stays beside it (within 3.3 Å for the lowest form, unless the path has a lower one, and about 4.7 Å on the way, or 0.3 Å more in the larger cell). It leaves out the energy to form the defect, and any trapping at others.", "method": "Plane-wave PAW DFT in our DFT code, on the host's r²SCAN lattice, with the supercell fixed and all atoms free. Forms were relaxed from many starts and joined by climbing-image elastic bands, in r²SCAN at 420 eV, in 96 sites with one mean-value k-point. The search then went on from its low forms and hops in 324 sites with the Γ point. In all it took 97 relaxations and 53 bands in r²SCAN. r²SCAN's barrier is from single points on the deciding structures, at 520 eV with one mean-value k-point. HSE06's adds to each of those the change from r²SCAN to HSE06 in the 96-site cell, where both relaxed the forms and the bands. HSE06 had no search of its own. The number of unpaired electrons was held, and a path on which it changes could be lower. A charged cell has a uniform background, and no correction, which would nearly cancel in a barrier. There is no zero-point, thermal, spin–orbit or added dispersion term.", "known_errors": "Against measured barriers of interstitials, r²SCAN missed 13 in covalent semiconductors, mostly silicon, by 0.11 eV on average (at worst 0.75 too low); 5 of H, Li and He in TiO₂, SnO₂ and In₂O₃ by 0.42 eV on average (at worst 1.15 too low); and 10 loosely measured ones, most in nitrides, by 0.43 eV on average (at worst 1.15 too low). HSE06 did about as well. None was of a halogen or in HfO₂, ZrO₂ or Al₂O₃, and a measured barrier can include trapping or be along a harder direction. The search can miss a lower form or path. A second one, with other random starts and twice the effort, moved 3 of 97 barriers by over 0.1 eV. VASP, on the same structures, came within 0.02 eV of 18 r²SCAN barriers of closed-shell defects in hosts with a gap, on average, and 0.11 at worst.", "migration_barrier_eV": {"r2SCAN": 1.1, "HSE06": 1.13}, "r2SCAN_barrier_is_for_travel": "along [0 0 1]", "directions": {"about": "These are r²SCAN's as relaxed, and those by extent count from form A. Directions and planes are in the conventional cell, and stand for their equivalents, which together may span more dimensions than one path does. All but the lowest had a lighter search, and so are upper bounds.", "r2SCAN_barriers_by_extent_of_travel_eV": {"along [0 0 1]": 1.1, "in all three dimensions": 3.48}}, "path": {"about": "Structures and energies here are r²SCAN's as relaxed, before the final single points, and energies count from form A. A letter stands for all of a form's copies by symmetry, and a hop may be taken either way. Up to five of the lowest forms are listed, with those on the path. Other atoms than those named may lie well off their sites.", "forms": {"A": {"r2SCAN_energy_eV": 0.0, "is": "Mo between the sites. Nearest to the guest are 6 O at 2.08 to 2.15 Å and 2 Si at 2.59 Å."}, "B": {"r2SCAN_energy_eV": 0.99, "is": "Mo between the sites. Nearest to the guest are 6 O at 2.04 to 2.28 Å."}, "C": {"r2SCAN_energy_eV": 1.31, "is": "Mo between the sites. Nearest to the guest are 6 O at 2.01 to 2.16 Å."}, "D": {"r2SCAN_energy_eV": 2.8, "is": "Mo between the sites. Nearest to the guest are 6 O at 1.95 to 2.26 Å and 1 Si at 2.30 Å."}, "E": {"r2SCAN_energy_eV": 3.05, "is": "Mo between the sites. Nearest to the guest are 6 O at 2.06 to 2.16 Å and 2 Si at 2.26 Å."}}, "hops": [{"hop": 1, "between": ["A", "B"], "largest_moves": "Mo by 0.8 Å", "r2SCAN_energies_along_it_eV": [0.0, 0.1, 0.64, 1.1, 0.99], "is_the_highest": true, "its_moments_or_occupations_change_on_the_way": true}], "a_sequence_of_hops_that_repeats": [1, 1], "at_the_highest_saddle": "Nearest to the guest are 5 O at 2.03 to 2.23 Å and 1 O at 2.52 Å."}, "r2SCAN_as_relaxed_by_sites_in_the_supercell_eV": {"96": 1.17, "324": 1.1, "96, for the larger cell's form and saddle": 1.17}, "structures": {"about": "The cells are the host's r²SCAN ones. The atoms are those within 4.5 Å of the guest, in Å from it, as r²SCAN relaxed them. The saddle needn't lie beside the lowest form.", "space_group": "I4_1/amd (141)", "conventional_cell_ang": [[6.582, 0.0, 0.0], [0.0, 6.582, 0.0], [0.0, 0.0, 5.971]], "supercell_ang": [[-9.872, 9.872, 8.957], [9.872, -9.872, 8.957], [9.872, 9.872, -8.957]], "lowest_form": ["Mo 0.00 0.00 0.00", "O 2.04 0.33 -0.27", "O -2.04 0.33 0.27", "O 0.41 1.43 1.53", "O -0.41 1.43 -1.53", "O 0.41 -1.73 1.20", "O -0.41 -1.73 -1.20", "Si -1.86 1.65 -0.74", "Si 1.86 1.65 0.74", "Hf 1.80 -1.87 -0.80", "Hf -1.80 -1.87 0.80", "O 1.67 -0.54 -2.62", "O -1.67 -0.54 2.62", "Hf 1.74 1.58 -2.28", "Hf -1.74 1.58 2.28", "Si -1.67 -1.76 -2.25", "Si 1.67 -1.76 2.25", "O -1.77 2.78 0.38", "O 1.77 2.78 -0.38", "O -2.87 -1.82 -1.16", "O 2.87 -1.82 1.16", "O -1.67 -0.51 -3.28", "O 1.67 -0.51 3.28", "O -2.90 1.65 -1.93", "O 2.90 1.65 1.93", "O 1.64 -3.87 -0.34", "O -1.64 -3.87 0.34", "O 1.69 -2.98 -2.67", "O -1.69 -2.98 2.67", "O 3.80 -1.79 -1.17", "O -3.80 -1.79 1.17", "O 0.42 1.53 -4.08", "O -0.42 1.53 4.08", "Si 1.65 -1.74 -3.73", "Si -1.65 -1.74 3.73", "Hf -1.70 1.54 -3.81", "Hf 1.70 1.54 3.81", "O 3.77 1.56 -1.86", "O -3.77 1.56 1.86"], "highest_saddle": ["Mo 0.00 0.00 0.00", "O 1.92 -0.61 0.29", "O -0.61 1.84 -0.64", "O -1.90 -0.44 0.80", "O -0.50 -1.70 -1.14", "O 0.38 1.51 1.60", "O 1.51 0.42 -1.97", "Si -1.87 -1.79 -0.19", "Hf 1.80 1.87 -0.21", "Si 1.70 -1.85 1.35", "O 0.37 -1.69 2.28", "Hf -1.85 1.74 1.35", "Hf 1.70 -1.78 -1.72", "Si -1.85 1.68 -1.72", "O -1.74 0.40 -2.70", "O 1.63 -2.98 0.21", "O -3.01 1.67 -0.60", "O -1.79 -2.91 0.93", "Si 1.58 1.59 2.76", "O -1.70 0.41 3.17", "O -2.97 -1.75 -1.33", "O 2.82 1.69 1.71", "Hf -1.73 -1.71 2.84", "Si 1.55 1.60 -3.14", "O 1.64 2.87 -2.11", "O 0.37 -1.66 -3.54", "Hf -1.75 -1.68 -3.23", "O 1.56 3.81 0.23", "O 3.75 1.62 -0.61", "O 1.59 0.37 3.82", "O 2.84 -1.82 2.46", "O -1.75 3.74 0.91", "O 3.71 -1.72 -1.30", "O -1.81 2.86 -2.80"]}, "warnings_in_any_run_including_those_set_aside": {"cutoff_below_recommended": "The cutoff of 420 eV is below the recommended 500 eV.", "changed_orbitals": "An atom's p, d or f electrons moved to other orbitals or atoms between two SCF runs.", "changed_spin": "The magnetic moment of an atom or the cell changed by 0.3 Bohr magnetons between two SCF runs.", "neb_electronic_states": "The barrier may be based on energies from two different electronic states.", "neb_end_point": "The last end point is at least 1.084 eV higher than another geometry on the same side of the energy maximum, so the barrier from this end point is underestimated."}, "run_times": ["a first look at one charge, with several r²SCAN relaxations side by side, in our DFT code (97 atoms): 592 s on 16 vCPUs (AMD EPYC).", "a stretch of the search, which is many r²SCAN relaxations and elastic bands, in our DFT code, 3 runs (97 atoms): 6,069 to 6,859 s each on 16 vCPUs (AMD EPYC).", "r²SCAN single point, in our DFT code, 4 runs (97 atoms): 15 to 35 s each on 16 vCPUs (AMD EPYC).", "a stretch of the search, which is many r²SCAN relaxations and elastic bands, in our DFT code (325 atoms): 3,023 s on 32 vCPUs (AMD EPYC).", "r²SCAN single point, at the higher cutoff and on the finer mesh, in our DFT code, 2 runs (325 atoms): 228 to 275 s each on 16 vCPUs (AMD EPYC).", "relaxations in r²SCAN and then in HSE06, in our DFT code (97 atoms): 222 s on 16 vCPUs (AMD EPYC).", "elastic bands in r²SCAN and then in HSE06, with their ends' relaxations, in our DFT code (97 atoms): 942 s on 16 vCPUs (AMD EPYC).", "HSE06 single point, in our DFT code (97 atoms): 158 s on 16 vCPUs (AMD EPYC)."]}